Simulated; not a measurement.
{"formula": "TiV2Cl6", "space_group": "C2/m", "property": "magnetic ground state among collinear orders", "method": {"name": "r²SCAN+U+rVV10 (U = 1.4 eV on Ti and 1 eV on V)", "program": "dft", "known_error": "On oxides and halides with a U in our tests, it told rightly whether a magnet has a net moment or is an antiferromagnet in 158 of 184, missed measured ordered moments by 0.3 μB on average, and gave an order to 10 of 11 that really have none. Its competing phases and elements may have used any of our builds. Put on one zero, their energies agreed within 0.13 meV per atom in nine of ten, but about one magnetic run in fifty ended in another state."}, "notes": ["The moments are spins alone, and a site's is that within a sphere whose radius is about 0.4 of its atom's shortest bond.", "In our tests on five chlorides and bromides, the gap in r²SCAN with a U was up to 1.5 eV too narrow."], "caution": "Some of these results are doubtful; see the notes after them.", "structure": {"cell": {"a": 13.106, "b": 3.655, "c": 8.557, "beta": 104.95}, "sites": [["Ti", "2a", 0, 0, 0], ["V", "4i", 0.3324, 0, 0.6645], ["Cl", "4i", 0.0343, 0, 0.308], ["Cl", "4i", 0.3015, 0, 0.3646], ["Cl", "4i", 0.361, 0, 0.9643]], "relaxed_in": "r²SCAN+U+rVV10 (U = 1.4 eV on Ti and 1 eV on V)", "starting_structure": "a calculated one from the Alexandria database"}, "values": {"magnetic_order": "antiferromagnetic", "kind_of_order_is_decided_in_this_method": true, "net_moment_μB_per_formula_unit": 0.0, "site_moments_μB": {"Ti": [1.53, -1.53], "V": [2.48, -2.48]}, "list_of_orders": [{"order": "the ground state's order (spins opposed in all of the V–V pairs at 3.64 Å, none at 3.66 Å, all of the Ti–V pairs at 5.72 Å and all of the V–V pairs at 5.72 Å)", "energy_meV_per_magnetic_atom": -25}, {"order": "spins opposed in all of the V–V pairs at 3.64 Å, none at 3.66 Å, none of the Ti–V pairs at 5.72 Å and none of the V–V pairs at 5.72 Å", "energy_meV_per_magnetic_atom": -25}, {"order": "spins opposed in half of the V–V pairs at 3.64 Å, all at 3.66 Å, none of the Ti–V pairs at 5.72 Å and all of the V–V pairs at 5.72 Å", "energy_meV_per_magnetic_atom": -22}, {"order": "Ti opposed to V (spins opposed in none of the V–V pairs at 3.64 Å, none at 3.66 Å, all of the Ti–V pairs at 5.72 Å and none of the V–V pairs at 5.72 Å)", "energy_meV_per_magnetic_atom": -18.4}, {"order": "parallel spins", "energy_meV_per_magnetic_atom": 0}]}, "ground_state": {"method": "r²SCAN+U+rVV10", "program": "dft", "energy_above_hull_meV_per_atom": 1}, "notes_on_the_results": {"notes": ["By their coarse meshes of k-points, the list's energies can be several meV off.", "Spins are opposed in all of the V–V pairs at 3.58 Å and in all of the Ti–V pairs at 3.63 Å. The spins form alternating (001) layers, 2.8 Å apart.", "This is the lowest state found from 19 collinear starts. The list's distances and energies, per Ti or V atom, are from rougher runs with fewer k-points, on the structure relaxed from parallel spins. With the two compared states relaxed and with the full k-points, this state lies 34 meV per Ti or V atom below parallel spins. The list leaves out further states, from −22 up.", "The electrons with a U may settle in several states, and this is the lowest that a search found in this cell."]}}